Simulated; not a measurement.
{"reaction": "La(acac)3 → La(acac)2 + acac", "what": "Loss of acac from tris(acetylacetonato)lanthanum as a radical, in the gas", "ligands": {"acac": "acetylacetonato"}, "about": "Each species is calculated as one uncharged molecule in vacuum, in its lowest form found, whatever its form in a real solid, liquid or vapour. Molecules are chosen to fill series, and some have never been made.", "series": ["Loss of acac from M(acac)3 as a radical, in the gas", "Loss of X from LaX3 as a radical, in the gas"], "method": {"program": "The DFT code, in Gaussian basis sets, with all electrons and scalar relativity (X2C).", "structures": "Shapes, conformers and spins were searched with the learned potential OrbMol-v2. The lowest few of each spin were then relaxed in PBE0-D3(BJ), which also gave the harmonic vibrations. That used x2c-TZVPPall on C and H, and the energies' basis on other atoms.", "energies": "Single points on those structures, each with a search for lower electronic states, in x2c-TZVPPall (quadruple zeta from K on) with added diffuse functions, and with no counterpoise correction. Open shells are unrestricted, and so is a singlet where that lowers it. Each species has the spin that is lowest in ωB97M-V, which is the main method. ωB97M(2) is a double hybrid. Its second-order term can fail badly for a partly filled d shell, above all in the first row.", "thermal_terms": "An ideal gas at 1 bar, of rigid rotors with PBE0-D3(BJ)'s unscaled harmonic vibrations. The entropy of modes under about 100 cm⁻¹ is damped by Grimme's formula. Only one conformer counts, so entropies and free energies of floppy molecules are rough. All the methods share these terms, and the spin–orbit shift.", "charges_and_bond_orders": "Intrinsic charges and spin populations come from the DFT code's own form of intrinsic atomic orbitals, and bond orders are Wiberg–Mayer indices in similar orbitals.", "spin_orbit_coupling": "Its shift is that of self-consistent two-component PBE0, in a triple-zeta basis with spin–orbit core potentials on heavy atoms. A light degenerate radical has its first-order lowering instead, and a free F, Cl or Br atom has its hydride's shift plus that lowering (an atom's from the DFT code's built-in PBE atom)."}, "check_against_measurements": "This reaction counts as unchecked, as the check had too few cases like it. On 30 measured transition metals' bond enthalpies (nearly all to F, Cl or methyl, and none of them to Zr or Hf), ωB97M-V is off by a mean of 18 kJ/mol (4.8%), and passes the marks that were set beforehand.", "check_of_the_search": "Of 139 random reactions that were searched again, with 2.5 times the effort and other random starts, 0 of 263 species and 2 of 32 saddles came out over 4 kJ/mol lower. The largest fall in a barrier was 41 kJ/mol (13%). The reaction enthalpies moved by a mean of 0.1 kJ/mol (0.04%). That leaves out 1 whose repeat hadn't ended.", "products_less_reactants": {"enthalpy_at_298_K_kJ_per_mol": {"ωB97M-V": 499.3, "PBE0-D3(BJ)": 466.5, "r²SCAN-D4": 455.1, "ωB97M(2)": 505.8}, "agreement": "The 4 values agree on its sign. They span 51 kJ/mol, or 10% of ωB97M-V's.", "its_parts_kJ_per_mol": {"ωB97M-V electronic energy": 515.4, "spin–orbit shift": -0.4, "PBE0-D3(BJ) zero-point energy": -14.3, "heating to 298 K": -1.4}, "PBE0-D3(BJ)_entropy_at_298_K_J_per_mol_K": 193, "ωB97M-V_Gibbs_energy_at_1_bar_kJ_per_mol": {"298 K": 442, "500 K": 399, "700 K": 355}, "D3(BJ)_dispersion's_part_of_PBE0's_value_kJ_per_mol": 15.4}, "the_broken_bond_in_PBE0-D3(BJ)": {"ligand": "acac", "binds": "by 2 of its 2 possible donor atoms", "distances_Å": {"La–O": [2.4, 2.4]}, "sum_of_those_bonds'_orders": 0.92, "ligand's_intrinsic_charge_e": -0.47, "ligand's_Bader_charge_e": -0.78, "electronic_energy_to_part_the_unrelaxed_fragments_kJ_per_mol": 592, "their_relaxation_afterwards_kJ_per_mol": {"the rest": -55, "the ligand": -54}}, "ceilings_on_the_rate": {"method": "A rough ceiling, as no path was searched: the equilibrium constant, times the rate at which the two products would rejoin if every collision of hard spheres 5 Å across did so, and at most kT/h. A barrier to rejoining, a change of spin or the need to line up makes the real rate lower, perhaps by powers of ten. It's the forward rate alone, in the high-pressure limit, so a small molecule at a reactor's pressure can be far slower, and a surface far faster. The rates aren't checked against measurements, and an error of 10 kJ/mol changes one 8-fold at 300 °C. The methods share their entropies, whose error can be tenfold too, and isn't in the spread.", "200 °C": {"log10_of_the_rate_per_s": {"ωB97M-V": -35.0, "PBE0-D3(BJ)": -31.4, "r²SCAN-D4": -30.1, "ωB97M(2)": -35.7}, "spread_across_methods_in_powers_of_ten": 5.6, "in_ωB97M-V": {"set_by": "the products' parting", "ΔH_kJ_per_mol": 498, "log10_of_the_prefactor_of_exp(−ΔH/RT)_per_s": 20.0}}, "300 °C": {"log10_of_the_rate_per_s": {"ωB97M-V": -25.3, "PBE0-D3(BJ)": -22.3, "r²SCAN-D4": -21.3, "ωB97M(2)": -25.9}, "spread_across_methods_in_powers_of_ten": 4.6, "in_ωB97M-V": {"set_by": "the products' parting", "ΔH_kJ_per_mol": 497, "log10_of_the_prefactor_of_exp(−ΔH/RT)_per_s": 20.0}}, "400 °C": {"log10_of_the_rate_per_s": {"ωB97M-V": -18.5, "PBE0-D3(BJ)": -15.9, "r²SCAN-D4": -15.0, "ωB97M(2)": -19.0}, "spread_across_methods_in_powers_of_ten": 3.9, "in_ωB97M-V": {"set_by": "the products' parting", "ΔH_kJ_per_mol": 496, "log10_of_the_prefactor_of_exp(−ΔH/RT)_per_s": 20.0}}}, "species": [{"species": "La(acac)3", "name": "tris(acetylacetonato)lanthanum", "formula": "C15H21LaO6", "spin": "singlet", "starts_relaxed": {"by the learned potential": 32, "by DFT, until clearly higher": 2}, "in_PBE0-D3(BJ)": {"bonds_to_the_centre": [{"ligand": "acac", "count": 3, "binds": "by 2 of its 2 possible donor atoms", "distances_Å": {"La–O": [2.4, 2.4]}, "sum_of_those_bonds'_orders": 0.92, "ligand's_intrinsic_charge_e": -0.47}], "angles_degrees": {"O–La–O": [71, 92, 93, 112, 150]}, "centre's_charge_e": {"intrinsic": 1.4, "Bader": 2.33}, "dipole_moment_D": 0.02, "highest_filled_level_eV": -6.42, "orbital_gap_eV": 5.25, "zero_point_energy_kJ_per_mol": 881.1, "entropy_at_298_K_J_per_mol_K": 762, "strongest_harmonic_infrared_bands_[cm⁻¹,km/mol]": [[1450, 474], [1473, 271], [1508, 412], [1574, 1321], [1648, 2457]], "atoms_Å": "La 0.000 0.000 0.000; C -3.177 2.484 2.492; C -2.485 2.037 1.238; O -1.543 1.208 1.386; C -2.910 2.547 0.006; C -2.349 2.198 -1.229; C -2.890 2.824 -2.481; O -1.401 1.376 -1.380; H -3.589 1.609 2.999; H -2.440 2.925 3.167; H -3.972 3.202 2.302; H -3.724 3.257 0.007; H -3.707 3.516 -2.287; H -3.230 2.035 -3.154; H -2.080 3.350 -2.991; C 0.689 -3.243 -3.390; C 0.167 -2.744 -2.075; O 0.434 -1.543 -1.787; C -0.568 -3.613 -1.259; C -1.113 -3.258 -0.019; C -1.875 -4.286 0.765; O -1.016 -2.114 0.507; H 0.437 -4.286 -3.576; H 1.774 -3.120 -3.412; H 0.282 -2.622 -4.190; H -0.725 -4.622 -1.609; H -2.884 -3.914 0.953; H -1.931 -5.248 0.258; H -1.396 -4.414 1.738; C 3.307 -0.247 3.386; C 2.742 0.201 2.071; O 1.587 -0.222 1.786; C 3.506 1.042 1.252; C 3.081 1.534 0.012; C 3.999 2.421 -0.776; O 1.959 1.287 -0.512; H 4.308 0.139 3.570; H 2.639 0.078 4.187; H 3.326 -1.339 3.412; H 4.487 1.330 1.600; H 4.190 1.958 -1.747; H 4.945 2.606 -0.270; H 3.497 3.371 -0.970"}}, {"species": "La(acac)2", "name": "bis(acetylacetonato)lanthanum", "formula": "C10H14LaO4", "spin": "doublet", "⟨S²⟩_in_ωB97M-V": 0.774, "starts_relaxed": {"by the learned potential": 32, "by DFT, until clearly higher": 1}, "in_PBE0-D3(BJ)": {"bonds_to_the_centre": [{"ligand": "acac", "count": 1, "binds": "by 2 of its 2 possible donor atoms", "distances_Å": {"La–O": [2.198, 2.199]}, "sum_of_those_bonds'_orders": 1.67, "ligand's_intrinsic_charge_e": -0.82}, {"ligand": "acac", "count": 1, "binds": "by 2 of its 2 possible donor atoms", "distances_Å": {"La–O": [2.385, 2.385]}, "sum_of_those_bonds'_orders": 0.96, "ligand's_intrinsic_charge_e": -0.51}], "angles_degrees": {"O–La–O": [74, 82, 127]}, "centre's_charge_e": {"intrinsic": 1.32, "Bader": 2.16}, "centre's_intrinsic_spin_population": 0.23, "dipole_moment_D": 4.23, "highest_filled_level_eV": -3.2, "orbital_gap_eV": 1.42, "zero_point_energy_kJ_per_mol": 581.1, "entropy_at_298_K_J_per_mol_K": 582, "strongest_harmonic_infrared_bands_[cm⁻¹,km/mol]": [[907, 257], [1371, 362], [1433, 329], [1564, 412], [3017, 272]], "atoms_Å": "La 0.000 0.000 0.000; C -2.653 -2.683 2.529; C -2.031 -1.403 2.086; O -1.187 -1.513 1.066; C -2.327 -0.191 2.709; C -1.842 1.084 2.423; C -2.273 2.278 3.205; O -0.974 1.335 1.450; H -1.881 -3.400 2.828; H -3.207 -3.145 1.705; H -3.334 -2.535 3.366; H -3.032 -0.249 3.529; H -2.735 3.021 2.546; H -2.984 2.017 3.987; H -1.408 2.766 3.667; C 0.719 0.552 -4.628; C 1.108 0.340 -3.197; O 0.152 0.304 -2.360; C 2.464 0.197 -2.876; C 3.001 -0.008 -1.598; C 4.487 -0.136 -1.447; O 2.324 -0.097 -0.527; H 0.039 -0.246 -4.935; H 0.165 1.489 -4.713; H 1.575 0.575 -5.300; H 3.166 0.250 -3.696; H 4.717 -1.100 -0.987; H 5.017 -0.053 -2.394; H 4.844 0.636 -0.762"}}, {"species": "acac", "name": "the neutral radical of the acetylacetonato ligand", "formula": "C5H7O2", "smiles": "CC(=O)C=C(C)[O]", "spin": "doublet", "⟨S²⟩_in_ωB97M-V": 0.77}], "run_times": ["search over shapes, conformers and spins, with the learned potential OrbMol-v2, 3 runs (14 to 43 atoms): 49 to 350 s each on 4 vCPUs (AMD EPYC).", "PBE0-D3(BJ) relaxations and vibrations, in the DFT code (43 atoms): 1,032 s on 32 vCPUs (AMD EPYC).", "single points in four functionals, with PBE0's charges and bond orders, in the DFT code (43 atoms): 353 s on 32 vCPUs (AMD EPYC).", "PBE0-D3(BJ) relaxations and vibrations, in the DFT code (29 atoms): 958 s on 16 vCPUs (AMD EPYC).", "single points in four functionals, with PBE0's charges and bond orders, in the DFT code (29 atoms): 494 s on 16 vCPUs (AMD EPYC).", "PBE0-D3(BJ) relaxations and vibrations, in the DFT code (14 atoms): 62 s on 4 vCPUs (AMD EPYC).", "single points in four functionals, with PBE0's charges and bond orders, in the DFT code (14 atoms): 60 s on 4 vCPUs (AMD EPYC).", "PBE0 single points without and with spin–orbit coupling, in the DFT code, 2 runs (29 to 43 atoms): 57 to 395 s each on 16 vCPUs (AMD EPYC).", "PBE0 single points without and with spin–orbit coupling, in the DFT code (14 atoms): 97 s on 4 vCPUs (AMD EPYC).", "PBE0-D3(BJ) single points of the two unrelaxed fragments, in the DFT code (29 atoms): 66 s on 16 vCPUs (AMD EPYC)."]}